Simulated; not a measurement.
{"formula": "BaTiIrO6", "space_group": "P312", "property": "magnetocrystalline anisotropy and orbital moments", "method": {"name": "r²SCAN with spin–orbit coupling, in the projected form, by second variation", "program": "dft", "known_error": "Our tests hardly cover such a crystal, and so don't give its error. r²SCAN has no unique form for spins that can tilt. On 60 random magnets with small cells, in the DFT code but with older PAW data and coarser k-meshes, the spin–orbit part in its multicollinear form, which we trust less, differed from the projected form's by a median of 21%, and had the other sign for 6. In the projected form, second variation came within 10% of self-consistent runs for 56 of the 58 of those that had both."}, "notes": ["These values belong to the calculated collinear order, which may well not be the real one, and another order would have others.", "With so heavy an element, second variation can be a third off a self-consistent result.", "With 4d and 5d ions we have set three insulators against measurements, whose sizes are uncertain by a factor of two or three. For SrRu₂O₆ and NaOsO₃ r²SCAN gave the measured easy axis, but a smaller size, by up to about five times, or fifteen with canting left out. For (NH₄)₂ReF₆, with rubidium standing in for its ammonium, it gave about twice the size that a powder's susceptibility suggests, and the other sign.", "The anisotropy is for 0 K, and includes the dipolar energy. We haven't tested the orbital moments against measurements.", "The remaining notes are on the crystal's structure and ground state.", "With spin–orbit coupling a gap in r²SCAN is usually too narrow, so it needn't be nearer the real one than the gap without.", "The magnetic orders were compared without spin–orbit coupling, which is strong on Ir, and can change which is lowest.", "r²SCAN can choose the wrong magnetic order, or give one to a crystal that really has none."], "caution": "The crystal's structure or ground state is in some doubt; see the notes after the results.", "structure": {"cell": {"a": 5.192, "c": 5.76}, "sites": [["Ba", "1a", 0, 0, 0], ["Ti", "1d", "1/3", "2/3", 0.5], ["Ir", "1f", "2/3", "1/3", 0.5], ["O", "6l", 0.3868, 0.0052, 0.6881]], "relaxed_in": "r²SCAN", "starting_structure": "a calculated one from the Alexandria database"}, "values": {"anisotropy_constant_MJ_per_m3": 4.63, "anisotropy_energy_meV_per_magnetic_atom": 3.9, "easy_axis": "[−0.13 0 1]", "hard_axis": "[120]", "direction_is_clear_of_the_known_error": null, "orbital_moments_μB": {"spins along [−0.13 0 1]": {"Ir": -0.027, "O": 0.015}, "spins along [1 0 0.10]": {"Ir": -0.021, "O": 0.011}}}, "ground_state": {"method": "r²SCAN", "program": "dft", "energy_above_hull_meV_per_atom": 35, "magnetic_order": "antiferromagnetic", "kind_of_order_is_decided_in_this_method": null}, "notes_on_the_results": {"notes": ["In the calculated order, spins are opposed in 2/3 of the Ir–Ir pairs at 5.19 Å and in none at 5.76 Å. The real crystal's pattern can be another.", "These values may be far off, even in sign, since it is an insulator whose Ir has a d orbital of the minority spin that is 51% full.", "Spin–orbit coupling is added to the collinear state by second variation. In r²SCAN the spin moments within atomic spheres are Ir ±1.16, O ±0.17 μB. Without spin–orbit coupling, and on a rough k-mesh, the gap is about 0.8 eV.", "The easiest direction comes out as [−0.13 0 1]. Spins along [1 0 0.10] cost 3.89 meV per magnetic atom more, and along [120], the hardest, 4.60. The barrier between the first two is K = 4.63 MJ/m³. The order has less symmetry than the crystal, and this is for the domain whose spins are reversed by the shortest step along [110] and kept by that along a.", "In meV per magnetic atom, the energy along [1 0 0.10] less that along [−0.13 0 1] is made of +3.89 from spin–orbit coupling in second variation and +0.00 from the dipolar fields between the atoms (without a sample's shape). Half the change in each element's spin–orbit energy is Ba −0.12, Ti +0.16, Ir +4.98, O +0.32. That splits what two elements cause together equally between them, and would add up to the first part if second order were exact. Here the shares add up to +5.33, which is far from it, so they are at best a rough guide to which element causes the anisotropy.", "Orbital moments are means over a site's atoms, projected on orthogonalised (Löwdin) atomic orbitals, in second variation, and positive where parallel to the atom's spin.", "The dipolar part is summed over the spin density of the run without spin–orbit coupling. It leaves out each atom's field on itself, taking an atom to be all the points that lie nearest to it.", "In its projected form, r²SCAN sees the spin density only along the direction that is being tested, so a tilt of the spins away from that direction has no exchange field.", "The finest k-mesh has 512 points, with a smearing of 0.05 eV. The directions are compared by their free energies at that smearing. The PAW data and the cutoff, of 627 eV, are the defaults of the DFT code.", "The remaining notes are on the crystal's structure and ground state.", "The magnetic order is undecided, since the states that were compared may fill their orbitals differently.", "Without a U, the gap in r²SCAN of a compound with moments on an open d shell can be several times too narrow.", "Whether the kind of magnetic order is decided isn't given."]}, "run_times": {"this_property": ["r²SCAN single point (18 atoms, 64 k-points, spin-polarised): 41 s on 4 vCPUs (Intel Xeon).", "NumPy and SciPy, dipolar sum over the spin density: 10 s on 4 vCPUs (Intel Xeon).", "r²SCAN single point with force-theorem magnetic anisotropy, continued from the converged state, 2 runs (18 atoms, 64 k-points, spin-polarised): 2.4 min and 12 min (512-point k-mesh for the non-self-consistent bands) on 4 vCPUs (Intel Xeon).", "Together these used 61 vCPU-minutes."]}}